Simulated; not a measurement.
{"formula": "LaBi3V4O16", "space_group": "C222", "property": "band gap under pressure", "method": {"name": "r²SCAN, from cells of slightly less and more volume with the shape and atoms relaxed, at 0 K", "program": "dft", "known_error": "In our tests of r²SCAN on nine mostly stiff crystals without moments, the gap's dE/d ln V was on average 1.0 eV from the measured one and its dE/dP 7 meV per GPa, though a soft crystal's error per GPa can be many times that."}, "notes": ["The slopes leave out spin–orbit coupling, which can change them.", "The remaining notes are on the crystal's structure and ground state.", "With spin–orbit coupling a gap in r²SCAN is usually too narrow, so it needn't be nearer the real one than the gap without."], "structure": {"cell": {"a": 6.47, "b": 10.374, "c": 10.4}, "sites": [["La", "2a", 0, 0, 0], ["Bi", "2c", 0.5, 0, 0.5], ["Bi", "4k", 0.25, 0.25, 0.253], ["V", "2b", 0, 0.5, 0], ["V", "2d", 0, 0, 0.5], ["V", "4k", 0.25, 0.25, 0.7449], ["O", "8l", 0.0803, 0.3406, 0.6559], ["O", "8l", 0.0806, 0.1613, 0.8346], ["O", "8l", 0.1663, 0.4093, 0.0904], ["O", "8l", 0.1682, 0.0903, 0.4099]], "relaxed_in": "r²SCAN", "starting_structure": "a guess, made by putting other elements into another crystal's structure, and relaxing or resizing it with learned potentials"}, "values": {"gap_slope_with_pressure_meV_per_GPa": -30.6, "gap_slope_with_log_volume_eV": 3.61, "least_direct_gap_slope_with_log_volume_eV": null, "hydrostatic_bulk_modulus_GPa": 118}, "ground_state": {"method": "r²SCAN", "program": "dft", "energy_above_hull_meV_per_atom": 3, "band_gap_eV": 3.08, "band_gap_with_spin_orbit_eV": 2.87, "magnetic_order": "none"}, "notes_on_the_results": {"notes": ["With 2% less and more volume (steps of 0.02 in ln V), and the shape and atoms relaxed, the pressure changes by +2.50 and −2.22 GPa, which is a bulk modulus of 118 GPa. Each 1% of volume changes a by 0.15%, b by 0.44% and c by 0.41%.", "The r²SCAN gap changes by −76 meV when squeezed and by +68 meV when stretched, so dE/d ln V is 3.61 eV and dE/dP is −30.6 meV per GPa.", "The least direct gap is given no slope, since the cell folds the bands of a smaller one.", "The remaining notes are on the crystal's structure and ground state.", "Without spin–orbit coupling, a wide gap in r²SCAN of an oxide of Bi is typically within about 10% of the measured edge of absorption."]}, "run_times": {"this_property": ["r²SCAN relaxation in a fixed cell, 6 runs (24 atoms, 108 k-points): from 15 s to 49 s (both of those: 4 steps) on 16 vCPUs, summing to 2.9 min.", "r²SCAN single point with band energies, 3 runs (24 atoms, 32 k-points, bands at 27 k-points): 6 to 7 s each on 16 vCPUs (AMD EPYC), summing to 20 s.", "Together these used 51 vCPU-minutes."]}}